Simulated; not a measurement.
{"formula": "Li2PdRh2O6", "space_group": "C2/m", "property": "spin–orbit splittings at the band edges", "method": {"name": "r²SCAN with spin–orbit coupling", "program": "dft", "known_error": "In our tests on 11 semiconductors with no atom heavier than tellurium, r²SCAN's split-off energies were typically 5% under the measured ones (in Carrier and Wei, arXiv:cond-mat/0403409), while its gaps are usually too narrow, and its spin splittings have had only one test against measurement (Sakano et al., arXiv:1205.3005)."}, "notes": ["The bands, and so the gap, were made self-consistent with spin–orbit coupling, with no atom moved.", "The crystal has an inversion, which with time reversal keeps every level twofold, so no band's spins are split.", "Coordinates of k are in the reciprocal axes of the conventional cell."], "caution": "The crystal's structure or ground state is in some doubt; see the notes after the results.", "structure": {"cell": {"a": 5.25, "b": 9.12, "c": 5.063, "beta": 110.06}, "sites": [["Li", "4g", 0, 0.1626, 0], ["Pd", "2c", 0, 0, 0.5], ["Rh", "4h", 0, 0.335, 0.5], ["O", "4i", 0.2497, 0, 0.2755], ["O", "8j", 0.2346, 0.1692, 0.7183]], "relaxed_in": "r²SCAN", "starting_structure": "a calculated one from the Alexandria database"}, "values": {"r²SCAN_gap_without_the_coupling_eV": 0.73, "r²SCAN_gap_with_the_coupling_eV": 0.72, "valence_top_at": "near k = (0.14, 0.66, 0.34)", "conduction_bottom_at": "near k = (0.2, 0.99, 0.32)", "valence_spin_splitting_meV": 0, "valence_spin_splitting_coefficient_α_eV_Å": 0, "conduction_spin_splitting_meV": 0, "conduction_spin_splitting_coefficient_α_eV_Å": 0}, "ground_state": {"method": "r²SCAN", "program": "dft", "energy_above_hull_meV_per_atom": 69, "magnetic_order": "none"}, "notes_on_the_results": {"notes": ["Without the coupling, neither edge is a threefold level that lies clear of the other bands, so no split-off energy is given.", "The remaining notes are on the crystal's structure and ground state.", "In our tests on compounds of Rh, Ir, Pd, Pt or Au with oxygen or a halogen, so narrow a gap in r²SCAN was typically 45 to 65% narrower than HSE06's, which may itself be too wide."]}, "run_times": {"this_property": ["r²SCAN+SOC single point with band energies (11 atoms, 135 k-points, with a search for the band edges over many further k-points): 12 s on 16 vCPUs (Intel Xeon)."]}}